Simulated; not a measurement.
{"formula": "Ti2VIr2CuAl2", "space_group": "P-4m2", "property": "Mössbauer parameters", "of": {"nucleus": "193Ir"}, "method": {"name": "r²SCAN", "program": "dft", "known_error": "These runs use the DFT code's usual PAW data, as the ground state did."}, "notes": ["The hyperfine field rests on the calculated magnetic order, leaves out its orbital and dipolar parts, which can be as large, and isn't given as a value. It has hardly been tested at this nucleus, and may be several times off.", "Spin–orbit coupling is left out, which can move the gradients at and beside Ir. In our tests it moved some heavy elements' by next to nothing, and Bi's in Bi₂Se₃ by over half.", "The gradients are those of the magnetic state, whose order, uneven filling of the orbitals or slight distortion can give a site a gradient or an asymmetry that the structure's symmetry forbids.", "The remaining notes are on the crystal's structure and ground state.", "r²SCAN can give a metal moments that are too large, or that the real one lacks, and can choose the wrong order."], "values": {"sites": {"Ir1": {"isomer_shift_mm_per_s": 1.01, "quadrupole_splitting_mm_per_s": 2.41, "Vzz_1e21_V_per_m2": 15.6, "asymmetry": 0, "Vzz_axis": "along c", "contact_hyperfine_field_T": null}, "Ir2": {"isomer_shift_mm_per_s": 1.13, "quadrupole_splitting_mm_per_s": -2.37, "Vzz_1e21_V_per_m2": -15.4, "asymmetry": 0, "Vzz_axis": "along c", "contact_hyperfine_field_T": null}}, "mean_isomer_shift_mm_per_s": 1.07}, "structure": {"cell": {"a": 4.3, "c": 6.125}, "sites": [["Ti", "2g", 0, 0.5, 0.2494], ["V", "1a", 0, 0, 0], ["Ir", "1b", 0.5, 0.5, 0], ["Ir", "1d", 0, 0, 0.5], ["Cu", "1c", 0.5, 0.5, 0.5], ["Al", "2g", 0, 0.5, 0.7421]], "relaxed_in": "r²SCAN", "starting_structure": "a calculated one from the Open Quantum Materials Database"}, "ground_state": {"method": "r²SCAN", "program": "dft", "energy_above_hull_meV_per_atom": 0, "magnetic_order": "ferromagnetic"}, "notes_on_the_results": {"notes": ["The parameters are for atoms at rest. Velocities are for the γ ray of 73 keV. The splitting has the sign of eQVzz, for the ground level's tabulated quadrupole moment Q of +751 mb (Stone, IAEA, INDC(NDS)-0833, 2021). A site's number counts its element's sites in the structure's order.", "At Ir1 the calculation gives a contact hyperfine field of −35.5 T, counted as positive along the crystal's net spin moment.", "At Ir2 the calculation gives a contact hyperfine field of −27.8 T, counted as positive along the crystal's net spin moment.", "By Löwdin's projections in the DFT code, Ir1's d orbitals hold 8.03 electrons, and dxy + dx²−y² − (dxz + dyz)/2 − dz² is −0.06, with z along the axis of Vzz; Ir2's d orbitals hold 8.10 electrons, and dxy + dx²−y² − (dxz + dyz)/2 − dz² is +0.06, with z along the axis of Vzz. These counts move charge from anions to cations, so they compare only between sites with like neighbours, and to about 0.03 electron. A positive imbalance makes Vzz more positive, but uneven p orbitals, which aren't counted, often outweigh it.", "The isomer shift is against Ir metal, from the density at the nucleus by a straight line that is fitted to the measured shifts of 7 sites. So few sites make the known error itself unsure, and five of them are complex ions, which we calculated in salts of our own choice."]}, "run_times": {"this_property": ["r²SCAN single point with electric field gradients (8 atoms, 3,528 k-points, spin-polarised): 3.5 min on 4 vCPUs (Intel Xeon).", "r²SCAN single point with electric field gradients on a coarser k-mesh as a check (8 atoms, 1,694 k-points, spin-polarised): 2.3 min on 4 vCPUs (Intel Xeon).", "r²SCAN single point (8 atoms, 784 k-points, spin-polarised): 1.9 min on 4 vCPUs (AMD EPYC).", "Together these used 31 vCPU-minutes."]}}